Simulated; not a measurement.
{"formula": "Be2(BO3)(OH)", "space_group": "Pbca", "property": "Seebeck coefficient against doping and temperature", "of": {"carriers": "holes"}, "method": {"name": "Boltzmann equation at a constant relaxation time, on r²SCAN's bands with spin–orbit coupling", "program": "The DFT code and BoltzTraP2 26.3.1", "known_error": "In our only tests with gaps over 1 eV in r²SCAN, on three oxides and TiCoSb, whose gaps reach 2.2 eV, it fell short of all 14 measured coefficients, typically by a third. Our checks add no k-points between the lines that a note describes, so a value can occasionally be off by several times what they show, above all where many bands cross near an edge, as in a supercell."}, "notes": ["Each mass is that of one parabolic band with as many holes and the same conductivity or Seebeck coefficient.", "The values without an axis are for grains of all orientations side by side.", "While one sign of carrier conducts, the coefficient depends on how the relaxation time changes with energy, and not on its length. The second set of values has scattering in proportion to the density of states, which in doped crystals missed measurements by more, nearly always falling short, and sometimes had the wrong sign.", "Doping only moves the Fermi level in the static crystal's bands, which is crude at 10²¹ per cm³. Phonon drag and polarons are left out, and whether the crystal can be so doped or so heated isn't calculated.", "The remaining notes are on the crystal's structure and ground state.", "The gap in r²SCAN is typically 20 to 30% too narrow, by our tests."], "caution": "Some of these results are doubtful; see the notes after them.", "structure": {"cell": {"a": 4.426, "b": 9.762, "c": 12.139}, "sites": [["Be", "8c", 0.2227, 0.2365, 0.068], ["Be", "8c", 0.24, 0.0015, 0.1889], ["H", "8c", 0.0396, 0.186, 0.7237], ["B", "8c", 0.2267, 0.1057, 0.3933], ["O", "8c", 0.0825, 0.6, 0.1026], ["O", "8c", 0.1173, 0.687, 0.4658], ["O", "8c", 0.1187, 0.5368, 0.3125], ["O", "8c", 0.2051, 0.1618, 0.6746]], "relaxed_in": "r²SCAN", "starting_structure": "a calculated one from the Materials Project"}, "values": {"net_doping_per_cm3": [1e+18, 1e+19, 1e+20, 1e+21], "seebeck_coefficient_microvolt_per_K": {"300 K": [645, 447, 253, 81], "600 K": [727, 529, 332, 145], "900 K": [782, 583, 386, 194]}, "seebeck_coefficient_with_scattering_by_density_of_states_microvolt_per_K": {"300 K": [595, 397, 205, 37], "600 K": [673, 475, 277, 86], "900 K": [724, 526, 327, 133]}, "seebeck_coefficient_by_axis_microvolt_per_K": {"a": {"300 K": [643, 445, 251, 83], "600 K": [726, 527, 330, 143], "900 K": [776, 578, 380, 187]}, "b": {"300 K": [650, 452, 258, 79], "600 K": [729, 531, 333, 145], "900 K": [784, 586, 388, 197]}, "c": {"300 K": [642, 444, 249, 79], "600 K": [730, 531, 334, 152], "900 K": [794, 596, 398, null]}}, "conductivity_over_relaxation_time_1e18_per_ohm_m_s": {"300 K": [0.0087, 0.087, 0.86, 7.2], "600 K": [0.0063, 0.063, 0.62, 5.1], "900 K": [0.0042, 0.042, 0.42, 3.6]}, "conductivity_over_relaxation_time_by_axis_1e18_per_ohm_m_s": {"a": {"300 K": [0.013, 0.13, 1.3, 10], "600 K": [0.0092, 0.092, 0.9, 7.4], "900 K": [0.0061, 0.061, 0.6, 5.2]}, "b": {"300 K": [0.0093, 0.093, 0.92, 8.1], "600 K": [0.0069, 0.069, 0.67, 5.6], "900 K": [0.0047, 0.047, 0.46, 4.0]}, "c": {"300 K": [0.004, 0.04, 0.39, 3.1], "600 K": [0.0029, 0.029, 0.28, 2.3], "900 K": [0.002, 0.02, 0.2, null]}}, "fermi_level_below_the_valence_band_top_eV": {"300 K": [-0.13, -0.07, -0.01, 0.09], "600 K": [-0.33, -0.21, -0.08, 0.06], "900 K": [-0.55, -0.37, -0.19, 0.0]}, "conductivity_mass_in_electron_masses": {"300 K": [3.2, 3.2, 3.3, 3.9], "600 K": [4.5, 4.5, 4.6, 5.5], "900 K": [6.6, 6.7, 6.7, 7.8]}, "seebeck_mass_in_electron_masses": {"300 K": [3.2, 3.2, 3.2, 2.8], "600 K": [3.1, 3.1, 3.0, 2.9], "900 K": [3.1, 3.1, 3.1, 3.1]}, "highest_power_factor_over_relaxation_time_1e10_W_per_m_K2_s": {"300 K": 6.9, "600 K": 11, "900 K": 14}, "doping_at_that_power_factor_per_cm3": {"300 K": 3e+20, "600 K": 6e+20, "900 K": 1e+21}, "seebeck_coefficient_at_that_power_factor_microvolt_per_K": {"300 K": 159, "600 K": 180, "900 K": 194}, "gap_of_these_bands_eV": 6.54}, "ground_state": {"method": "r²SCAN", "program": "dft", "energy_above_hull_meV_per_atom": 0, "magnetic_order": "none"}, "notes_on_the_results": {"notes": ["The bands have a gap of 6.54 eV, against a gap of 6.54 eV without spin–orbit coupling.", "The sums count the calculated bands' states within 1.2 eV of the band edges, with BoltzTraP2's limit on the Fermi function's argument (fd._FD_XMAX) set to 60. For the second set, our script finds the mean squared velocity at each energy in bins of 0.005 meV, on up to eight randomly shifted k-meshes.", "BoltzTraP2 interpolated the bands from 217 k-points that symmetry leaves distinct, and misses further points near the edges by about 1 meV. The crystal's lattice planes lie up to 12.1 Å apart, so each k-point near a band edge was put on a line of 12 across the zone, at right angles to those planes. As a check, the sums were repeated with lines of half as many, and with a Fourier series that is smoother from one line to the next, each time with other random shifts. That changes the given tables of Seebeck coefficients and conductivities by 5% or less, with a coefficient's size taken as at least 86 μV/K and at most 500. Any that it changes by over 5%, or doesn't give, is null, as is an axis's coefficient wherever its conductivity is. So is any mass or power factor that rests on one, or itself changes by over 10%, or whose best doping isn't settled.", "The highest power factor is sought among the dopings of 10¹⁷ to 10²¹ per cm³ that give the coefficient the carriers' own sign, and leave the Fermi level within 0.5 eV of the gap. At 900 K it is still rising at one of those limits."]}, "run_times": {"this_property": ["r²SCAN+SOC single point with band energies, 3 runs (64 atoms, 20 k-points): from 41 s (bands at 49 k-points) to 65 s (bands at 26 k-points) on 16 vCPUs, summing to 2.5 min.", "r²SCAN+SOC single point with band energies (64 atoms, 20 k-points, bands at 144 k-points): 4.0 min on 16 vCPUs (Intel Xeon).", "BoltzTraP2, band interpolation and Boltzmann transport, 3 runs (64 atoms, 26 bands): from 51 s (217 irreducible k-points) to 56 s (160 irreducible k-points) on 4 vCPUs (AMD EPYC), summing to 2.7 min.", "Together these used 1.9 vCPU-hours."]}}